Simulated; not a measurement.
{"formula": "LiCeZrN3", "space_group": "P2_1/m", "property": "electric field gradients and quadrupole couplings", "method": {"name": "r²SCAN", "program": "dft", "known_error": "In our tests on 74 crystals, 83 quadrupole couplings of various elements lay typically 10% from the measured ones, and within 25% four times in five, though small ones can be far off."}, "notes": ["The gradients are for atoms at rest. Vzz is the tensor's principal value of largest size. A coupling is the size of eQVzz/h, for the isotope's tabulated quadrupole moment Q (Stone, IAEA, INDC(NDS)-0833, 2021). A site's number counts its element's sites in the structure's order.", "Spin–orbit coupling is left out, which can move the gradients at and beside Ce. In our tests it moved some heavy elements' by next to nothing, and Bi's in Bi₂Se₃ by over half.", "The remaining notes are on the crystal's structure and ground state.", "The gap in r²SCAN is typically 20 to 30% too narrow, by our tests."], "caution": "Some of these results are doubtful; see the notes after them.", "structure": {"cell": {"a": 5.982, "b": 3.422, "c": 8.376, "beta": 103.76}, "sites": [["Li", "2e", 0.1615, 0.25, 0.0554], ["Ce", "2e", 0.8471, 0.25, 0.3056], ["Zr", "2e", 0.6376, 0.25, 0.6699], ["N", "2e", 0.2573, 0.25, 0.5074], ["N", "2e", 0.4681, 0.25, 0.2186], ["N", "2e", 0.9843, 0.25, 0.8142]], "relaxed_in": "r²SCAN", "starting_structure": "a calculated one from the Alexandria database"}, "values": {"sites": {"Li": {"Vzz_1e21_V_per_m2": -0.26, "asymmetry": 0.21, "isotope": "7Li", "quadrupole_coupling_size_MHz": 0.248, "highest_NQR_line_MHz": 0.125}, "Ce": {"Vzz_1e21_V_per_m2": 20.8, "asymmetry": 0.86}, "Zr": {"Vzz_1e21_V_per_m2": 8.12, "asymmetry": 0.15, "isotope": "91Zr", "quadrupole_coupling_size_MHz": 34.6, "highest_NQR_line_MHz": 10.3}, "N1": {"Vzz_1e21_V_per_m2": -0.65, "asymmetry": 0.15, "Vzz_axis": "at 53° to its shortest bond (to Zr)", "isotope": "14N", "quadrupole_coupling_size_MHz": 0.321, "highest_NQR_line_MHz": 0.253}, "N2": {"Vzz_1e21_V_per_m2": 1.73, "asymmetry": 0.16, "Vzz_axis": "at 50° to its shortest bond (to Li)", "isotope": "14N", "quadrupole_coupling_size_MHz": 0.857, "highest_NQR_line_MHz": 0.676}, "N3": {"Vzz_1e21_V_per_m2": 1.91, "asymmetry": 0.21, "Vzz_axis": "at 34° to its shortest bond (to Li)", "isotope": "14N", "quadrupole_coupling_size_MHz": 0.942, "highest_NQR_line_MHz": 0.756}}}, "ground_state": {"method": "r²SCAN", "program": "dft", "energy_above_hull_meV_per_atom": 68, "magnetic_order": "none"}, "notes_on_the_results": {"notes": ["By Löwdin's projections, N1's p orbital along the axis of Vzz holds 1.40 electrons, and the two across it 1.39 each on average; N2's p orbital along the axis of Vzz holds 1.38 electrons, and the two across it 1.40 each on average; N3's p orbital along the axis of Vzz holds 1.40 electrons, and the two across it 1.44 each on average. These counts move charge from anions to cations, so they compare only between sites with like neighbours, and to about 0.03 electron. In our tests an imbalance of under 0.2 electron followed the gradient poorly.", "Where the asymmetry is near 1, Vzz's sign and axis say little."]}, "run_times": {"this_property": ["r²SCAN single point with electric field gradients (12 atoms, 240 k-points): 18 s on 4 vCPUs (AMD EPYC).", "r²SCAN single point (12 atoms, 240 k-points): 18 s on 4 vCPUs (AMD EPYC).", "Together these used 2.4 vCPU-minutes."]}}